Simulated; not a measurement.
{"material": "amorphous Si₄₈Ba₂₉Nb₂₃ oxide", "family": "optical oxide films and glasses", "design": {"base": "Si", "second": "Nb", "second_percent": 23, "third": "Ba", "third_percent": 29, "fourth": null, "fourth_percent": 0}, "nominal_atomic_percent": {"Ba": 10.27, "Nb": 8.14, "O": 64.6, "Si": 16.99}, "method": "One cell of this glass, which learned potentials quenched from the melt and DFT then relaxed. One cell's values scatter about the glass's. Springs kept the hot anions from pairing. So fast a quench leaves more disorder than a real glass has, and the composition may really crystallise or unmix. VASP then calculated the cells in r²SCAN+rVV10 at one k-point, without spin. A cell counts as relaxed if no force is over 0.15 eV/Å. A learned potential proposes how the ions follow a strain or a field, and directions in which it slides are pinned. That can leave one cell's modulus a fifth too high. The moduli are Voigt's averages, an upper bound. Neighbours are counted within 1.32 times the cation's usual distance to its three nearest anions, and their means are over the cations. The mean bond length averages each kind of bond's median. The formation energy is from the elements' crystals and molecules, whose runs had their own cutoff and k-meshes, with no correction. The electrons' responses are plain r²SCAN's. The spectrum is of independent electrons on a finer mesh, with the empty bands raised by HSE06's shift. Tauc's line is fitted where α is 30,000 to 200,000 per cm, and no gap is given where it ends well below the cells' lowest transitions. The index is at 633 nm, from ε∞ in a finite field, with that spectrum's dispersion.", "check_against_measurements": {"summary": "Against measurements on dense films and bulk glasses of oxides and oxynitrides, this method's mean error, and its root-mean-square error in a change, were: density 1% low and 5% (45 cases); Young's modulus 18% low and 21% (29 cases); index 1% high and 3% (34 cases); dielectric constant κ 3% low and 37% (76 cases); Tauc gap 13% low and 23% (31 cases, and 1 with no value). Over amorphous materials of all sorts, they were 1% high and 2% for 50 bond lengths, and 1% high and 13% for 53 coordination numbers. No formation energy or thermal conductivity was compared.", "properties": {"density": {"bar": "met", "least_change_taken_as_resolved": "12%"}, "Young's modulus": {"bar": "missed, with an error in a change of 21% (23% among films), against a bar of 11% and 64% for predicting no change", "least_change_taken_as_resolved": "26%"}, "refractive index": {"bar": "missed, with an error in a change of 4.1% among films, against a bar of 3.5% and 19% for predicting no change", "least_change_taken_as_resolved": "7%"}, "dielectric constant κ": {"bar": "missed, with an error in a change of 37% (45% among films), against a bar of 15% and 90% for predicting no change", "least_change_taken_as_resolved": "57%"}, "Tauc gap": {"bar": "missed, with an error in a change of 23%, against a bar of 9% and 39% for predicting no change", "least_change_taken_as_resolved": "26%"}, "mean bond length": {"bar": "missed, with an error in a change of 2.7% among films, against a bar of 2% and 22% for predicting no change", "least_change_taken_as_resolved": "4%"}, "mean coordination number": {"bar": "missed, with an error in a change of 13% (15% among films), against a bar of 10% and 69% for predicting no change", "least_change_taken_as_resolved": "17%"}}}, "atoms_in_the_cell": {"Ba": 11, "Nb": 8, "O": 65, "Si": 17}, "density_g_per_cm3": 3.848, "youngs_modulus_gpa": 47.454, "mean_coordination": 5.222, "mean_bond_length_angstrom": 2.165, "formation_energy_ev_per_atom": -3.086, "static_dielectric_constant": 10.566, "refractive_index": 1.721, "tauc_gap_ev": 4.421, "bulk_modulus_gpa": 43.156, "shear_modulus_gpa": 18.02, "electronic_dielectric_constant": 2.889, "hse06_gap_between_levels_at_gamma_ev": 4.718, "failures": [], "structure_from_the_learned_potential": {"cubic_cell_side_angstrom": 11.786, "positions_angstrom": {"Ba": [[9.403, 10.831, 4.877], [4.233, 6.406, 4.45], [2.26, 8.339, 0.863], [8.594, 2.572, 2.516], [8.076, 6.821, 6.178], [1.701, 2.322, 4.856], [8.528, 9.707, 8.927], [10.692, 3.411, 10.819], [6.189, 2.899, 6.271], [4.633, 11.199, 0.45], [0.185, 6.09, 7.103]], "Nb": [[7.845, 6.779, 2.158], [11.606, 10.816, 11.083], [2.276, 2.804, 1.046], [10.512, 7.713, 1.139], [1.154, 9.895, 8.415], [0.302, 5.13, 3.067], [9.977, 3.144, 5.616], [3.945, 5.711, 8.052]], "O": [[10.021, 6.974, 11.208], [5.208, 9.235, 5.049], [8.972, 2.604, 7.213], [11.043, 3.726, 3.587], [9.359, 1.423, 9.534], [1.517, 10.17, 10.468], [2.963, 10.448, 4.758], [3.096, 10.2, 8.331], [3.95, 6.981, 9.483], [4.976, 2.268, 8.778], [3.792, 8.511, 2.986], [8.708, 4.383, 5.142], [5.741, 1.693, 3.699], [5.636, 1.864, 11.117], [4.959, 11.635, 9.574], [1.394, 3.041, 10.976], [5.345, 10.878, 7.136], [0.682, 11.337, 3.87], [11.454, 9.029, 0.251], [2.866, 6.307, 6.757], [9.086, 7.26, 8.61], [8.552, 8.3, 1.391], [6.987, 6.986, 3.736], [6.673, 11.469, 5.088], [4.529, 8.678, 11.472], [11.645, 3.587, 6.284], [8.974, 1.804, 0.236], [11.467, 6.455, 4.379], [3.142, 4.098, 8.623], [5.952, 4.419, 10.76], [3.537, 2.439, 6.609], [2.389, 1.563, 8.92], [9.079, 11.693, 7.308], [11.765, 11.441, 1.148], [10.752, 5.326, 9.244], [7.07, 1.328, 8.342], [6.842, 5.912, 0.798], [10.63, 8.584, 2.966], [6.404, 7.068, 10.28], [0.902, 8.765, 4.598], [5.473, 9.117, 9.027], [7.568, 0.126, 2.654], [8.348, 5.305, 10.345], [11.203, 10.258, 9.144], [10.226, 8.355, 5.615], [5.027, 10.97, 3.114], [9.468, 5.919, 2.189], [5.958, 3.207, 1.514], [0.319, 0.803, 10.39], [3.788, 3.686, 0.196], [7.454, 9.322, 6.449], [7.249, 0.191, 10.509], [5.513, 5.473, 7.149], [1.409, 1.473, 2.237], [9.638, 11.114, 11.094], [3.569, 2.756, 2.608], [2.406, 10.713, 1.882], [1.877, 4.919, 3.912], [0.219, 6.639, 1.641], [5.408, 4.206, 3.975], [0.938, 10.612, 6.503], [1.1, 8.167, 8.289], [2.705, 1.117, 11.648], [9.792, 1.597, 4.643], [1.034, 4.098, 1.448]], "Si": [[4.649, 10.447, 8.514], [3.496, 2.53, 8.196], [5.054, 7.992, 10.153], [6.294, 0.14, 3.562], [1.162, 11.634, 2.249], [8.693, 1.241, 8.05], [1.75, 1.563, 10.406], [5.33, 3.306, 11.765], [5.12, 3.044, 2.948], [4.16, 9.765, 3.876], [1.367, 10.277, 4.971], [9.593, 6.292, 9.767], [8.753, 0.69, 10.915], [6.201, 10.152, 5.976], [11.202, 8.059, 4.391], [6.914, 5.699, 10.973], [5.999, 1.155, 9.621]]}}, "structure_relaxed_by_dft": {"cubic_cell_side_angstrom": 11.762, "positions_angstrom": {"Ba": [[9.4, 10.797, 4.873], [4.233, 6.4, 4.459], [2.28, 8.301, 0.836], [8.552, 2.578, 2.521], [8.069, 6.798, 6.182], [1.702, 2.282, 4.836], [8.499, 9.684, 8.91], [10.673, 3.416, 10.872], [6.206, 2.918, 6.263], [4.68, 11.201, 0.461], [0.186, 6.055, 7.087]], "Nb": [[7.827, 6.764, 2.166], [11.569, 10.784, 11.068], [2.267, 2.793, 1.04], [10.488, 7.697, 1.153], [1.134, 9.874, 8.389], [0.304, 5.103, 3.06], [9.971, 3.137, 5.585], [3.927, 5.708, 8.029]], "O": [[10.028, 6.948, 11.191], [5.204, 9.22, 5.037], [8.979, 2.605, 7.198], [10.998, 3.714, 3.611], [9.346, 1.427, 9.531], [1.499, 10.14, 10.446], [2.956, 10.427, 4.747], [3.076, 10.174, 8.303], [3.946, 6.971, 9.472], [4.962, 2.272, 8.748], [3.796, 8.489, 2.97], [8.676, 4.372, 5.145], [5.768, 1.7, 3.687], [5.6, 1.876, 11.086], [4.937, 11.616, 9.549], [1.402, 3.048, 10.94], [5.333, 10.878, 7.108], [0.67, 11.3, 3.85], [11.437, 9.013, 0.274], [2.848, 6.321, 6.74], [9.093, 7.241, 8.595], [8.534, 8.281, 1.38], [6.983, 6.983, 3.752], [6.689, 11.44, 5.064], [4.557, 8.7, 11.443], [11.637, 3.558, 6.279], [8.933, 1.814, 0.25], [11.445, 6.424, 4.377], [3.113, 4.091, 8.578], [5.935, 4.424, 10.721], [3.537, 2.428, 6.566], [2.381, 1.55, 8.889], [9.068, 11.668, 7.299], [11.708, 11.42, 1.157], [10.752, 5.287, 9.236], [7.061, 1.344, 8.326], [6.82, 5.905, 0.8], [10.588, 8.558, 2.982], [6.415, 7.074, 10.251], [0.909, 8.733, 4.584], [5.459, 9.101, 8.977], [7.55, 0.105, 2.6], [8.341, 5.289, 10.33], [11.159, 10.227, 9.136], [10.221, 8.327, 5.637], [5.006, 10.967, 3.117], [9.444, 5.889, 2.185], [5.948, 3.209, 1.504], [0.312, 0.803, 10.387], [3.769, 3.718, 0.208], [7.449, 9.302, 6.444], [7.219, 0.202, 10.492], [5.49, 5.477, 7.12], [1.396, 1.463, 2.228], [9.601, 11.089, 11.083], [3.567, 2.713, 2.594], [2.401, 10.686, 1.862], [1.881, 4.89, 3.904], [0.22, 6.624, 1.663], [5.391, 4.203, 3.966], [0.915, 10.597, 6.48], [1.078, 8.145, 8.259], [2.706, 1.127, 11.628], [9.752, 1.576, 4.642], [0.979, 4.065, 1.442]], "Si": [[4.628, 10.436, 8.483], [3.482, 2.525, 8.157], [5.056, 7.989, 10.121], [6.297, 0.14, 3.542], [1.149, 11.598, 2.234], [8.688, 1.248, 8.04], [1.743, 1.562, 10.378], [5.307, 3.32, 11.735], [5.113, 3.037, 2.939], [4.152, 9.748, 3.863], [1.36, 10.251, 4.954], [9.595, 6.265, 9.751], [8.725, 0.694, 10.904], [6.198, 10.137, 5.962], [11.182, 8.027, 4.399], [6.905, 5.698, 10.948], [5.98, 1.16, 9.596]]}}, "run_times": ["melt and quench on the learned potential PET-MAD-S 1.6 (with VASP's single points, to correct its pressure), 6 runs (96 to 101 atoms): 7,395 to 8,312 s each on 4 vCPUs (AMD EPYC).", "r²SCAN+rVV10 relaxation in VASP, 6 runs (96 to 101 atoms): 372 to 4,023 s each on 16 vCPUs (AMD EPYC, Intel Xeon).", "r²SCAN response to a field in VASP, 4 runs (99 to 101 atoms): 1,097 to 2,994 s each on 16 vCPUs (AMD EPYC, Intel Xeon).", "r²SCAN response to a field in VASP (again, by damped steps, as the Born charges had missed their sum rule) (99 atoms): 2,328 s on 16 vCPUs (Intel Xeon).", "r²SCAN+rVV10 force constants in VASP, 4 runs (99 to 101 atoms): 609 to 949 s each on 16 vCPUs (AMD EPYC, Intel Xeon).", "r²SCAN+rVV10 elastic constants in VASP, 6 runs (96 to 101 atoms): 736 to 2,060 s each on 16 vCPUs (AMD EPYC, Intel Xeon).", "HSE06 levels in VASP, 4 runs (99 to 101 atoms): 222 to 356 s each on 16 vCPUs (AMD EPYC, Intel Xeon).", "r²SCAN optical spectrum in VASP, 4 runs (99 to 101 atoms): 771 to 1,338 s each on 16 vCPUs (AMD EPYC, Intel Xeon)."]}